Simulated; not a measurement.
{"formula": "CaMg4Ge2", "space_group": "P4_2/mnm", "property": "relaxed structure and formation energy", "method": {"name": "r²SCAN", "program": "dft", "known_error": "On alloys and other crystals with few anions or none in our tests, it missed measured formation enthalpies by 0.05 eV per atom and volumes by 1.5% on average. Its competing phases and elements may have used any of our builds. Put on one zero, their energies agreed within 0.13 meV per atom in nine of ten, but about one magnetic run in fifty ended in another state."}, "notes": ["A learned potential took the relaxation's first steps, and DFT finished it. No distortion of lower symmetry was looked for, except any that an order of spins or orbitals brings, so the crystal may be unstable against one.", "The hull is built from a list of measured and predicted phases of these elements, in the same method. Most of those were relaxed by a learned potential and then loosely by DFT, which in a few left the potential's cell as it was.", "The states at the Fermi level are averaged over about 0.1 eV.", "The formation energy is relative to fcc Ca, hcp Mg and diamond Ge.", "Our list of phases has no other structure of this formula, so none was compared."], "values": {"formation_energy_eV_per_atom": -0.364, "energy_above_hull_meV_per_atom": 70, "cohesive_energy_eV_per_atom": 2.75, "band_gap_eV": 0.0, "states_at_fermi_level_per_eV_per_atom": 0.32, "unenhanced_sommerfeld_coefficient_mJ_per_K2_per_mol_of_atoms": 0.76, "density_g_per_cm3": 3.04, "volume_Å3_per_atom": 22.04, "magnetic_order": "none", "dimensions_of_bonding": 3, "is_polar": false, "nearest_neighbours_Å": {"Mg–Ge": 2.76, "Ca–Ge": 3.28}, "neighbours": {"Ca": "6 Ge (4 at 3.28 and 2 at 3.52 Å) and 12 Mg (8 at 3.65 and 4 at 3.74 Å)", "Mg": "3 Ge (1 at 2.76 and 2 at 2.77 Å), 6 Mg (1 at 2.95, 4 at 3.10 and 1 at 3.17 Å) and 3 Ca (2 at 3.65 and 1 at 3.74 Å)", "Ge": "6 Mg (2 at 2.76 and 4 at 2.77 Å) and 3 Ca (2 at 3.28 and 1 at 3.52 Å)"}, "lowest_mixture_of_other_formulas": [{"formula": "Mg2Ge", "space_group": "Fm-3m", "share_of_atoms": 0.429, "formation_energy_eV_per_atom": -0.351, "structure_is_from": "the Materials Project"}, {"formula": "CaMgGe", "space_group": "Pnma", "share_of_atoms": 0.429, "formation_energy_eV_per_atom": -0.661, "structure_is_from": "the Materials Project"}, {"formula": "Mg", "share_of_atoms": 0.143}], "energy_above_that_mixture_meV_per_atom": 70}, "structure": {"cell": {"a": 8.489, "c": 4.282}, "sites": [["Ca", "2a", 0, 0, 0], ["Mg", "8i", 0.1632, 0.5908, 0], ["Ge", "4f", 0.2932, 0.2932, 0]], "relaxed_in": "r²SCAN", "before_relaxation": {"source": "a calculated one from the Alexandria database", "space_group": "P4_2/mnm", "cell": {"a": 8.526, "c": 4.321}, "sites": [["Ca", "2a", 0, 0, 0], ["Mg", "8i", 0.1621, 0.5918, 0], ["Ge", "4f", 0.2936, 0.2936, 0]]}}, "notes_on_the_results": {"notes": ["The relaxed crystal is itself among the listed phases, one from Alexandria.", "No moments survive from a start with parallel spins."]}, "run_times": {"relaxation_and_ground_state": ["The learned potential PET-MAD, first guess at the structure, which DFT may not use (14 atoms): 12 s on 4 vCPUs (AMD EPYC).", "r²SCAN single point, 4 runs (14 atoms): from 10 s (108 k-points, light settings) to 37 s (32 k-points, spin-polarised) on 4 vCPUs (AMD EPYC), summing to 85 s.", "r²SCAN relaxation (14 atoms, 160 k-points, 5 steps): 10 s on 16 vCPUs (AMD EPYC).", "r²SCAN single point with band energies (14 atoms, 160 k-points, bands at 84 k-points): 16 s on 16 vCPUs (AMD EPYC).", "Together these used 13 vCPU-minutes."]}}